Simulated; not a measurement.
{"formula": "VO2", "space_group": "Imm2", "property": "band gap and magnetic moments under pressure", "method": {"name": "r²SCAN+U (U = 1 eV on V), from cells of slightly less and more volume with the shape and atoms relaxed, at 0 K", "program": "dft", "known_error": "In our tests of r²SCAN on nine mostly stiff crystals without moments, the gap's dE/d ln V was on average 1.0 eV from the measured one and its dE/dP 7 meV per GPa, though a soft crystal's error per GPa can be many times that, and those tests say nothing of a magnet's slopes."}, "notes": ["The remaining notes are on the crystal's structure and ground state.", "r²SCAN+U can choose the wrong magnetic order, or give one to a crystal that really has none.", "A U can give moments to a compound with one d electron that really has none, as it does the metal SrVO₃, and VO₂, whose ions really pair.", "With a U, an order of the d orbitals can distort a crystal far more than it really does."], "caution": "Some of these results are doubtful; see the notes after them.", "values": {"gap_slope_with_pressure_meV_per_GPa": -13.8, "gap_slope_with_log_volume_eV": 2.51, "least_direct_gap_slope_with_log_volume_eV": 2.14, "log_moment_slope_with_log_volume": 0.1, "hydrostatic_bulk_modulus_GPa": 183}, "measured": ["Measured on VO2 (monoclinic M1, P21/c): bulk modulus 194 GPa (single crystal, 300 K, single-crystal XRD equation of state).", "Measured on VO2 (monoclinic M1, P21/c): bulk modulus 213 GPa (300 K, high-pressure powder XRD)."], "structure": {"cell": {"a": 3.789, "b": 8.419, "c": 8.45}, "sites": [["V", "2a", 0, 0, 0], ["V", "2a", 0, 0, 0.4049], ["V", "4d", 0, 0.2954, 0.7015], ["O", "2b", 0, 0.5, 0.5465], ["O", "2b", 0, 0.5, 0.848], ["O", "4d", 0, 0.1523, 0.1945], ["O", "4d", 0, 0.1556, 0.5311], ["O", "4d", 0, 0.1598, 0.8472]], "relaxed_in": "r²SCAN+U (U = 1 eV on V)", "starting_structure": "a calculated one from the Materials Project"}, "ground_state": {"method": "r²SCAN+U", "program": "dft", "energy_above_hull_meV_per_atom": 29, "band_gap_eV": 0.87, "magnetic_order": "antiferromagnetic"}, "notes_on_the_results": {"notes": ["With 2% less and more volume (steps of 0.02 in ln V), and the shape and atoms relaxed, in the same magnetic order, the pressure changes by +3.86 and −3.44 GPa, which is a bulk modulus of 183 GPa. Each 1% of volume changes a by 0.26%, b by 0.37% and c by 0.37%.", "The r²SCAN+U gap changes by −50 meV when squeezed and by +51 meV when stretched, so dE/d ln V is 2.51 eV and dE/dP is −13.8 meV per GPa.", "The least direct gap changes by −43 meV when squeezed and by +42 meV when stretched, so its dE/d ln V is 2.14 eV and its dE/dP is −11.7 meV per GPa.", "The integral of the spin density's size, which is 0.45 μB per atom, changes by −0.35% when squeezed and by +0.04% when stretched, so d ln m/d ln V is 0.10.", "Its elastic constants didn't settle whether the structure is mechanically stable, and these results are for it with its symmetry kept.", "The remaining notes are on the crystal's structure and ground state.", "The crystal's relaxation began in space group I4/mmm with 12 atoms in the primitive cell, and didn't keep that symmetry.", "The crystal lies 29 meV per atom above another structure of this formula, one from our own calculations in space group P2_1/c.", "Another structure of this formula, a measured one (COD 3000344) in space group P2_1/c, lies 20 meV per atom below the crystal."]}, "run_times": {"this_property": ["r²SCAN+U relaxation in a fixed cell, 7 runs (24 atoms, 144 k-points, spin-polarised): from 40 s (1 step) to 2.7 min (6 steps) on 16 vCPUs (AMD EPYC), summing to 12 min.", "r²SCAN+U single point with band energies, 3 runs (24 atoms, 144 k-points, spin-polarised): from 38 s (bands at 47 k-points) to 55 s (bands at 48 k-points) on 16 vCPUs (AMD EPYC), summing to 2.3 min.", "Together these used 3.8 vCPU-hours."]}}